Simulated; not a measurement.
{"formula": "Mg2NbNi3Sb3", "space_group": "Cc", "property": "elastic stiffness", "method": {"name": "r²SCAN, from the stresses under strains of about 1% with the atoms relaxed, at 0 K", "program": "dft", "known_error": "In our tests of r²SCAN on semiconductors and insulators without moments, the bulk modulus was typically 6% from the measured one (167 crystals), and the shear modulus 4%, mostly too high (57)."}, "notes": ["The constants are the independent ones, in Voigt's notation, with x along a and y in the plane of a and b.", "The first three moduli are a polycrystal's, as Hill's means of Reuss's and Voigt's bounds, and they give the sound speeds and the Debye temperature. The hydrostatic bulk modulus is a single crystal's, in the limit of zero pressure. The minimum conductivity is Cahill's estimate of what vibrations alone would carry in the same solid fully disordered, at high temperature, and isn't the crystal's.", "An elastically stable crystal can still have unstable vibrations.", "The values leave out spin–orbit coupling."], "caution": "The crystal's structure or ground state is in some doubt; see the notes after the results.", "structure": {"cell": {"a": 7.361, "b": 12.738, "c": 7.344, "beta": 109.42}, "sites": [["Mg", "4a", 0, 0.0835, 0], ["Mg", "4a", 0.0048, 0.2507, 0.5004], ["Nb", "4a", 0.0059, 0.4169, 0.004], ["Ni", "4a", 0.3628, 0.4162, 0.1212], ["Ni", "4a", 0.3844, 0.2416, 0.6216], ["Ni", "4a", 0.3881, 0.0762, 0.1369], ["Sb", "4a", 0.2465, 0.0839, 0.7541], ["Sb", "4a", 0.2548, 0.2477, 0.2506], ["Sb", "4a", 0.258, 0.4131, 0.7489]], "relaxed_in": "r²SCAN", "starting_structure": "a calculated one from the Open Quantum Materials Database"}, "values": {"bulk_modulus_GPa": 111, "shear_modulus_GPa": 70.9, "young_modulus_GPa": 175, "poisson_ratio": 0.24, "elastically_stable": true, "elastic_constants_GPa": {"C11": 205, "C12": 62.5, "C13": 64.0, "C22": 205, "C23": 65.5, "C33": 204, "C44": 71.0, "C55": 71.3, "C66": 71.4, "C15": -1.1, "C25": 0.9, "C35": -0.5, "C46": 0.0}, "density_g_per_cm3": 6.98, "hydrostatic_bulk_modulus_GPa": 111, "bulk_modulus_bounds_GPa": [111, 111], "shear_modulus_bounds_GPa": [70.9, 70.9], "universal_anisotropy_index": 0.0, "bulk_over_shear_modulus": 1.56, "young_moduli_along_x_y_z_GPa": [175, 175, 173], "linear_compressibilities_along_x_y_z_per_TPa": [3.03, 2.99, 2.99], "longitudinal_sound_speed_km_per_s": 5.43, "transverse_sound_speed_km_per_s": 3.19, "mean_sound_speed_km_per_s": 3.53, "debye_temperature_K": 401, "minimum_lattice_thermal_conductivity_W_per_m_K": 0.95}, "ground_state": {"method": "r²SCAN", "program": "dft", "energy_above_hull_meV_per_atom": 0, "magnetic_order": "none"}, "notes_on_the_results": {"notes": ["The remaining notes are on the crystal's structure and ground state.", "Without spin–orbit coupling, a narrow gap in r²SCAN of a compound of Sb, Te, Hg or Tl can be too wide as well as too narrow."]}, "run_times": {"this_property": ["r²SCAN relaxation in a fixed cell for the elastic constants, 8 runs (18 atoms, 192 k-points, 4 steps): 60 s to 2.0 min each on 16 vCPUs (AMD EPYC), summing to 12 min."]}}